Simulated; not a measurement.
{"material": "amorphous Ta₅₁Si₃₄Hf₁₅ oxide", "nominal_atomic_percent": {"Hf": 4.61, "O": 69.28, "Si": 10.45, "Ta": 15.67}, "how_its_cells_were_made": "The learned potential PET-MAD-S 1.6 cooled 6 melts of about 102 atoms (starting temperature 4300 to 4500 K) at 95 to 99 K/ps, with its pressure corrected to DFT's, to 45% of their starting temperature, and then to 300 K in a few ps. VASP, in r²SCAN+rVV10 without spin, then relaxed each glass's atoms and volume at 0 K. Springs kept the hot anions from pairing. So fast a quench leaves more disorder than a real glass has, and the composition may really crystallise or unmix.", "cell": "Number 4 of 6. One cell's values scatter about the glass's.", "atoms_in_the_cell": {"Hf": 5, "O": 70, "Si": 10, "Ta": 16}, "structure": {"method": "A learned potential's quench, last relaxed in r²SCAN+rVV10 by our DFT code.", "cubic_cell_side_angstrom": 11.255, "positions_angstrom": {"Hf": [[1.67, 2.9, 8.51], [10.2, 7.54, 8.31], [4.99, 8.81, 1.91], [9.17, 1.48, 5.41], [4.79, 2.36, 9.34]], "O": [[0.88, 6.73, 2.97], [5.3, 2.35, 0.09], [9.31, 1.28, 10.22], [8.03, 4.02, 9.43], [5.48, 10.95, 7.59], [6.86, 4.9, 7.3], [5.81, 3.02, 2.99], [1.97, 7.41, 9.52], [7.82, 10.85, 8.66], [11.22, 9.32, 8.08], [8.61, 8.4, 7.54], [3.98, 3.47, 4.65], [1.15, 0.17, 11.17], [1.12, 3.97, 3.58], [4.97, 6.89, 0.68], [2.24, 9.72, 3.54], [10.89, 9.22, 2.77], [9.65, 3.41, 5.65], [0.9, 0.44, 2.34], [7.3, 0.81, 6.14], [1.19, 3.84, 6.53], [1.18, 6.08, 0.33], [2.54, 5.94, 4.86], [2.82, 9.98, 8.82], [10.55, 5.99, 5.1], [9.96, 10.37, 0.39], [5.44, 5.59, 2.84], [1.81, 10.68, 6.08], [7.62, 6.91, 5.63], [1.95, 4.75, 9.14], [2.47, 1.49, 4.28], [9.12, 6.87, 2.86], [8.16, 6.29, 0.5], [3.44, 2.46, 7.84], [2.66, 2.3, 10.33], [4.88, 8.32, 7.73], [4.19, 10.33, 0.99], [1.23, 8.72, 0.46], [6.86, 4.57, 4.8], [7.86, 4.53, 2.39], [8.29, 8.81, 10.31], [10.74, 3.45, 8.51], [5.16, 6.32, 5.88], [9.36, 8.69, 5.04], [5.75, 0.61, 2.61], [3.2, 6.33, 7.48], [5.01, 0.79, 4.97], [3.44, 8.25, 5.6], [6.84, 8.57, 1.37], [0.55, 6.37, 7.58], [4.8, 0.28, 10.01], [9.26, 1.47, 7.41], [3.6, 7.43, 2.67], [5.59, 8.9, 10.24], [6.79, 6.42, 9.47], [5.58, 9.51, 3.61], [8.14, 0.48, 3.89], [6.66, 1.9, 8.5], [10.67, 7.44, 10.21], [5.36, 4.23, 9.34], [10.9, 0.6, 4.92], [7.04, 9.56, 5.7], [0.83, 0.99, 8.36], [3.5, 1.56, 1.81], [9.41, 5.74, 7.63], [7.11, 11.25, 0.29], [10.32, 5.0, 1.63], [3.02, 5.01, 1.82], [0.71, 8.2, 5.11], [0.93, 3.18, 1.04]], "Si": [[6.49, 4.45, 3.24], [0.93, 7.43, 10.77], [4.22, 6.07, 1.88], [4.2, 7.31, 6.68], [8.09, 8.4, 6.03], [8.85, 5.66, 1.81], [6.88, 0.52, 7.68], [6.64, 5.68, 5.93], [6.75, 4.91, 8.92], [1.95, 6.18, 8.45]], "Ta": [[4.71, 9.83, 8.91], [5.32, 0.62, 0.71], [1.93, 1.68, 0.7], [0.97, 5.02, 1.85], [8.46, 10.72, 10.45], [1.31, 10.56, 7.86], [10.46, 7.68, 3.92], [10.56, 4.84, 6.53], [6.53, 10.94, 4.45], [0.3, 10.17, 1.24], [2.28, 7.85, 4.18], [2.29, 4.16, 4.97], [1.35, 0.04, 4.27], [4.41, 1.88, 3.59], [6.97, 7.6, 10.99], [9.14, 2.57, 8.9]]}}, "density": {"method": "The volume that VASP's r²SCAN+rVV10 gave after the learned potential's quench.", "known_error": "It was 4% from the measured density (root mean square) in 45 oxide glasses and dense films.", "g_per_cm3": 6.04}, "thermal_conductivity": {"method": "Calculated by the harmonic theory of Allen and Feldman, in r²SCAN+rVV10 without spin, by our plane-wave PAW DFT code. That relaxed the cell's atoms again at its volume, to 0.003 eV/Å, and found its force constants by perturbation theory, at 500 eV and Γ. They were interpolated to 4×4×4 wavevectors, with the long-ranged forces of the Born charges. A mode's diffusivity sums its couplings to the others by the heat flux, and we gave that sum's delta function a Gaussian's standard deviation of 1.2 meV, which is four spacings of the lower half of the modes. The modes have Bose–Einstein statistics, and the structure is frozen at every temperature. Anharmonicity, the long free paths of sound waves, any electrons' heat and a film's interfaces are left out.", "known_error": "It usually reads low, and it failed its check on films. For about 55 bulk oxide glasses at room temperature, it gave a median 0.8 of the measured value, and 0.65 to 1.1 for eight in ten. About a quarter of those were measured as diffusivities, which we multiplied by our own heat capacities. For 19 oxide and nitride films the median was 0.8 too, but that range was 0.5 to 1.6, and it predicted the changes between one laboratory's films no better than assuming none. In–Zn and In–Ga–Zn oxides read 0.45 to 0.75, and no oxide of Hf or Zr could be checked. Other temperatures are nearly unchecked, and the cold values can be much lower still, as Si₃N₄'s was at 100 K.", "cautions": ["Some of these results are doubtful; see the notes after them."], "at_300_k_w_per_m_k": 0.648, "along_x_y_and_z_at_300_k_w_per_m_k": [0.633, 0.66, 0.651], "by_temperature_w_per_m_k": {"100 K": 0.359, "150 K": 0.468, "200 K": 0.545, "250 K": 0.603, "300 K": 0.648, "400 K": 0.709, "500 K": 0.747, "600 K": 0.771}, "notes_on_the_results": {"cautions": ["In this cell, some interpolated modes away from Γ are imaginary, and are left out."]}}, "dielectric_response": {"method": "Perturbation theory in r²SCAN+rVV10 by our DFT code, on a shifted 2×2×2 mesh, with the ions' part from the harmonic modes at Γ. One soft mode can dominate that part in a cell.", "known_error": "These weren't themselves checked against measurements. In 356 oxide cells both constants were a median 2% above those of a method in VASP, whose static constant erred by about 25% against measured oxides. That one was 1.6 to 1.8 times too high for five of nine films with much La or Zr, and only 0.4 to 0.6 of the four highest measured constants, those of Nb₂O₅, SrTa₂O₆, LaLuO₃ and a bismuth borate.", "electronic_dielectric_constant": 3.5, "static_dielectric_constant": 12.8, "mean_born_charges_e": {"Hf": 4.88, "O": -2.19, "Si": 3.79, "Ta": 5.71}}, "run_times": ["r²SCAN+rVV10 relaxation, perturbation theory with a field and Allen–Feldman sums in our DFT code (101 atoms): 721 s on 16 vCPUs (AMD EPYC)."]}